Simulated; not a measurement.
{"formula": "Ba2MgSi2O7", "space_group": "C2/c", "property": "point defect", "of": {"defect": "La on Ba's site"}, "method": {"name": "HSE06 supercell at one k-point, with the atoms held where r²SCAN left them after a search in PBEsol, and corrected for its size", "program": "VASP 6.6.1, with our DFT code for the band gap and the permittivities, and pydefect 0.10.1 for the correction"}, "notes": ["Charges from +1 to −1 were calculated, in a supercell of 72 atoms whose images lie 9.6 Å apart. There, at one mean-value k-point, away from Γ, VASP relaxed eleven defect structures with PBEsol, and then, with r²SCAN, the best at each charge that the defect held. A relaxation stops, often at its first step in the second functional, once it is predicted to gain under 4 meV more in the first or 8 meV in the second, and that gain is counted. One that runs out of steps may have up to 50 meV left. The size correction (after Kumagai and Oba) uses a static permittivity of 7.3 to 9.7 by axis.", "Only the nearest neighbours are listed, so longer bonds may be left out.", "The remaining notes are on the crystal's structure and ground state.", "The gap in r²SCAN is typically 20 to 30% too narrow, by our tests."], "caution": "Some of these results are doubtful; see the notes after them.", "values": {"host_band_gap_eV": 6.25, "stable_charges": null, "transition_levels": [{"charges": "+1/0", "above_valence_band_eV": null, "below_conduction_band_eV": null}]}, "structure": {"cell": {"a": 8.429, "b": 10.739, "c": 8.463, "beta": 110.77}, "sites": [["Ba", "8f", 0.2264, 0.0437, 0.4742], ["Mg", "4e", 0, 0.7417, 0.25], ["Si", "8f", 0.1145, 0.2835, 0.1367], ["O", "4e", 0, 0.3343, 0.25], ["O", "8f", 0.0291, 0.3523, 0.9551], ["O", "8f", 0.1105, 0.1337, 0.132], ["O", "8f", 0.1983, 0.1567, 0.7673]], "relaxed_in": "r²SCAN", "starting_structure": "a calculated one from the Materials Project"}, "ground_state": {"method": "r²SCAN", "program": "our DFT code", "energy_above_hull_meV_per_atom": 0, "magnetic_order": "none"}, "notes_on_the_results": {"notes": ["VASP then ran HSE06 on two of the defect's structures and on the perfect cell, with the atoms held. Those are the states that were stable in r²SCAN or might become so, with any other spin that lay lowest in PBEsol but that neither of the two could hold, and the hybrid hasn't tested any other charge. The valence-band top is the perfect cell's highest level, moved by r²SCAN's step from its k-point to the true top, and the gap of 6.3 eV is HSE06's by our DFT code.", "The study in r²SCAN has these doubts. At a charge of 0 the electron settles on La, whose empty 4f levels r²SCAN puts too low, so that charge's energy and levels aren't settled. The hybrid ran only on its structures, so a level beside a charge of 0 isn't settled here either.", "As the Fermi level rises through the gap, the defect's charge seems to go from +1 to 0. (+1/0) isn't settled: at a charge of 0, the study in r²SCAN, with self-interaction taken out, traps its electron, and the hybrid binds it less than that study does, and by under 0.6 eV if at all, on a structure from that study. It isn't known whether the defect can turn negative.", "Counting from the valence-band top, the study from r²SCAN's energies, in the same gap, has (+1/0) at 4.30 eV. That study's energy at a charge of 0 isn't plain r²SCAN's, whose self-interaction tends to spread a carrier. The trapped electron's energy is taken from its orbital, as calculated in the same structure without that carrier. Not all of that study's levels are settled.", "At a charge of +1, it has 8 O at 2.47 to 2.86 Å, where Ba had 8 O at 2.70 to 2.94 Å.", "With self-interaction taken out, the study in r²SCAN traps an electron 1.96 eV from the conduction-band bottom, at a charge of 0. Methods can differ by half an eV or more on such a carrier, even on one structure.", "Where La has a partly filled d or f shell, its levels are less sure, since its structures and spins come from semilocal functionals, and a hybrid too can misplace such a shell. At a charge of −1 the extra electrons spread widely from each of the search's usual starting structures that settled in PBEsol, whose conduction band lies too low. So four distorted starting structures were relaxed again at a k-point where that band lies 0.29 eV higher. The lowest structure that kept those electrons localised was relaxed in r²SCAN at the usual k-point, and kept them there too.", "These further numbers aren't settled. A state at a charge of 0 isn't counted, since a carrier is bound less than in r²SCAN with its self-interaction taken out. If it is counted, then by HSE06's own states, at +1 and 0, (+1/0) lies 0.33 eV below the conduction-band bottom.", "No starting structure put a second electron into the first one's distortion, so a state with two may lie lower than any here, which would deepen its level or add one.", "HSE06 often makes so wide a gap too narrow, by a few tenths of an eV or, in the widest, by over 2 eV, so levels may lie further from one edge or both than is given, and one just inside the true gap may be missed.", "Another form of this crystal is 1 meV per atom lower, so this one may be unstable to a distortion that this supercell can't hold."], "on_the_method": {"known_error": "Twenty donors' levels were 0.13 eV from measured ones on average, but the eight deeper than 0.1 eV were 0.3 off and the worst 1.2."}}, "run_times": {"this_property": ["Our DFT code, r²SCAN single point (24 atoms, 30 k-points): 12 s on 4 vCPUs (AMD EPYC).", "Our DFT code, HSE06 single point with band energies (24 atoms, 18 k-points, bands at 1 k-point): 72 s on 16 vCPUs (AMD EPYC).", "Our DFT code, r²SCAN single point with band energies (24 atoms, 63 k-points, bands at 4 k-points): 9 s on 16 vCPUs (AMD EPYC).", "Our DFT code, r²SCAN DFPT Γ-point phonons, permittivity and Born charges with their ground state (24 atoms, 30 k-points, further k-points of its own for the field's response): 49 s on 16 vCPUs (AMD EPYC).", "pydefect, finite-size charge corrections, 18 runs: 2 to 3 s each on 4 vCPUs (AMD EPYC), summing to 41 s.", "Its runs, timed or not, include those on the perfect crystal, and the semilocal search for the defect's structures."]}}